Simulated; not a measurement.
{"material": "amorphous SiO₂/largely crystalline HfO₂ with an oxide layer of 75% Pr and 25% Gd", "family": "dipole layers between amorphous silica and largely crystalline hafnia", "design": {"dopant": "Pr", "codopant": "Gd", "share": 25}, "added_cations_1e14_per_cm2": {"Gd": 1.81, "Pr": 5.44}, "method": "Learned potentials made this structure. NEP89 quenched the two films, and PET-MAD relaxed them, and then, with every mass set to 25 u, melted the middle of the stack at 5000 K, held it at 3200 K for 4.5 ps, cooled it to 1400 K in 9 ps and then to 100 K, and relaxed it. r²SCAN in VASP at 420 eV (PAW, Γ point, dipole correction) then relaxed it for up to 12 steps, towards 0.12 eV/Å. Atoms tagged 0 stayed where the potentials put them, and those tagged 2 moved as one body. A threshold shift is the vacuum step of a blank, which is the same stack with a layer of HfO₂, less this stack's. The learned potential is poor for open 4f shells, so it melted Y in place of Gd, and only the DFT relaxation tells the two apart. There Gd is trivalent, with its 4f electrons held in the core, so their levels are left out of the gap. The learned potential is poor for open 4f shells, so it melted La in place of Pr, and only the DFT relaxation tells the two apart. There Pr is trivalent, with its 4f electrons held in the core, so their levels are left out of the gap. Our DFT code has no PAW file of Eu, Gd or Yb with 4f in the core, so VASP calculated these cells. The undoped ones are our DFT code's.", "check_against_measurements": "This method missed its check: for six elements, differences between mean shifts were 0.32 V off, where 0.25 was allowed and predicting no change gives 0.44. That supports a large change's direction, and not its size. The other quantities are unchecked. Measured with Gd alone, in other stacks: about −0.35 V from a cap of unknown dose, though +0.11 V without the gate's silicon overlayer (Caraveo-Frescas et al., Applied Physics Letters, 2012). No measured shift was compared for Pr.", "limits": "There is no silicon channel, gate metal or fixed charge, and the layer was put at the interface by hand. The potentials have no explicit long-range electrostatics. PET-MAD's energies favour large dipoles more than r²SCAN's do, so it probably exaggerates differences between layers. The slab's free faces can set its gap. The melt's height is fixed by an assumed volume for each oxide, which the added thickness mostly repeats.", "note": "This is one small glass. Its step scatters from glass to glass by 0.6 to 1.2 V, depending on the layer, so only the mean of many is a prediction. A state's shares are of its weight inside VASP's PAW spheres, and another division would give other shares.", "caution": "Some of these results are doubtful; see the notes after them.", "zero_of_the_shifts": "The blank only adds HfO₂ to HfO₂, which should shift nothing, yet its vacuum step lies 0.26 ± 0.05 V from that of the stack with no layer, for an unknown cause. So the zero of these shifts is unsure by about that much, and those from the blank were mostly more negative than the measured ones.", "threshold_shift_of_all_cells_V": {"mean": -0.551, "standard_error": 0.065, "cells": 128, "mean_from_the_stack_with_no_layer": -0.287}, "r2SCAN": {"vacuum_step_hafnia_less_silica_eV": -0.126, "slab_gap_eV": 4.09, "highest_filled_state_shares": {"Si": 0.0, "O": 0.92, "Hf": 0.04, "Pr": 0.04, "Gd": 0.0}, "lowest_empty_state_shares": {"Si": 0.21, "O": 0.39, "Hf": 0.04, "Pr": 0.3, "Gd": 0.07}, "threshold_shift_V": -1.353, "largest_force_left_eV_per_angstrom": 0.548, "dopants": {"Gd": {"effective_coordination_number": 5.15, "oxygen_bond_angstrom": 2.276, "share_of_its_oxygens_on_Si": 0.56, "share_of_its_oxygens_on_Hf": 0.11}, "Pr": {"effective_coordination_number": 5.21, "oxygen_bond_angstrom": 2.388, "share_of_its_oxygens_on_Si": 0.48, "share_of_its_oxygens_on_Hf": 0.43}}, "Si_O_Si_bridges": 41, "oxygens_on_one_Si": 13, "O_O_bonds": 0}, "structure_from_the_learned_potentials": {"cell_angstrom": [10.5, 10.5, 29.0], "elements": "Si O Si O O O O O O Si O O Si O O O Si O O O Si O O O Si O O O O O Si O Si Si Si Si Si Si O O O O O Si Si O O O Si O O Si O Si Si O O Si O Si O O O O Si O O O O O Si O O Hf O O O O O O O O Hf Hf O Hf O O Hf O O O O O O O O O Hf Hf Hf Hf Hf Hf Hf O Hf O O O O O Hf Hf Hf Hf O O O Hf O O O Hf O O O Hf O O O O O Hf Hf O O O O Hf O Hf O O O O Pr Gd Pr O Gd O O Pr O O Pr O Pr O O O O Pr", "tags": "00101001100001000111111100000101000011100011011011010110011001000110111021122122111211212121211222121211122111121121221122221122221212211212122111111111111111111111", "positions_angstrom": [[4.132, 8.754, 5.796], [2.688, 8.373, 5.094], [10.275, 2.456, 16.493], [7.721, 10.191, 6.157], [8.352, 9.449, 11.548], [3.812, 10.216, 6.404], [1.936, 1.716, 5.914], [10.038, 1.196, 11.51], [2.886, 1.188, 13.755], [5.612, 3.394, 6.508], [0.353, 2.418, 8.004], [10.269, 0.332, 6.51], [8.254, 7.881, 8.331], [9.206, 3.114, 10.115], [8.756, 3.938, 7.766], [3.432, 5.638, 8.214], [9.342, 2.672, 8.598], [5.905, 4.438, 10.522], [4.46, 7.361, 11.98], [0.352, 9.45, 12.311], [3.586, 0.446, 12.532], [5.13, 1.789, 9.904], [9.26, 3.389, 12.718], [2.897, 7.996, 9.967], [0.407, 1.832, 6.466], [3.043, 1.366, 8.184], [9.001, 9.326, 8.314], [4.945, 4.82, 6.084], [0.233, 7.231, 5.415], [1.784, 7.271, 12.443], [9.237, 6.753, 5.854], [2.991, 0.996, 11.044], [8.638, 3.799, 6.139], [2.546, 6.866, 8.839], [3.883, 5.871, 6.659], [1.753, 7.31, 5.941], [3.047, 7.982, 11.633], [0.273, 7.867, 12.757], [5.2, 0.364, 12.896], [9.83, 2.774, 5.638], [2.514, 5.866, 5.764], [5.71, 3.415, 8.112], [1.052, 3.463, 11.202], [2.29, 4.463, 10.816], [7.04, 8.724, 5.938], [8.414, 4.791, 14.917], [1.466, 5.349, 16.372], [8.46, 1.379, 8.12], [5.225, 3.397, 9.618], [3.38, 3.418, 9.835], [4.424, 7.41, 6.684], [8.224, 7.796, 11.41], [5.634, 8.903, 5.134], [9.678, 4.227, 14.087], [10.082, 2.805, 11.435], [9.16, 6.843, 7.477], [8.917, 5.226, 5.426], [3.505, 1.691, 9.716], [7.923, 7.436, 9.836], [3.354, 1.25, 6.615], [6.888, 8.104, 7.46], [1.795, 5.72, 9.893], [7.098, 3.296, 5.842], [4.581, 2.198, 6.104], [8.854, 0.055, 7.27], [3.18, 4.786, 12.107], [8.868, 0.314, 13.695], [1.863, 7.658, 7.561], [7.099, 7.21, 12.411], [3.123, 9.404, 12.396], [9.521, 10.358, 12.283], [8.114, 7.74, 5.191], [9.168, 1.578, 23.852], [9.369, 3.324, 19.788], [8.081, 5.089, 20.331], [6.36, 1.575, 23.902], [9.169, 5.08, 23.849], [0.823, 8.586, 16.568], [1.43, 3.326, 22.09], [3.925, 8.576, 23.853], [5.537, 6.568, 17.932], [2.842, 5.01, 20.104], [6.638, 8.415, 17.58], [10.464, 10.324, 23.478], [10.425, 3.129, 15.047], [4.122, 3.358, 19.675], [3.92, 1.582, 23.848], [5.307, 5.155, 20.169], [7.797, 1.577, 22.379], [0.063, 1.694, 20.1], [3.961, 6.826, 21.893], [2.881, 1.592, 20.26], [9.175, 8.578, 23.852], [0.07, 3.262, 17.909], [2.705, 10.36, 18.285], [3.917, 5.08, 23.853], [6.358, 5.076, 23.903], [3.954, 3.333, 21.893], [6.915, 1.759, 17.911], [5.214, 6.827, 23.479], [6.742, 5.144, 18.812], [2.548, 5.078, 22.377], [1.558, 5.126, 18.371], [9.391, 6.851, 19.803], [4.188, 6.917, 19.673], [6.68, 3.327, 22.089], [10.466, 6.827, 23.474], [7.621, 10.256, 18.111], [5.251, 1.345, 19.104], [7.999, 1.567, 20.108], [8.042, 8.541, 20.248], [9.206, 3.326, 21.895], [1.416, 1.484, 18.689], [1.38, 8.565, 18.452], [7.796, 5.077, 22.378], [4.096, 10.288, 19.78], [9.208, 10.325, 21.895], [1.11, 5.077, 23.9], [0.026, 8.574, 19.978], [9.102, 10.256, 19.765], [1.109, 1.576, 23.906], [6.366, 8.578, 23.904], [6.683, 10.326, 22.086], [5.209, 3.327, 23.476], [5.268, 8.723, 19.306], [5.454, 3.662, 18.069], [6.684, 6.828, 22.092], [5.216, 10.325, 23.477], [1.433, 10.327, 22.09], [3.959, 10.324, 21.896], [8.072, 6.673, 18.219], [9.209, 6.828, 21.892], [0.018, 10.393, 18.309], [2.552, 8.578, 22.379], [2.546, 1.577, 22.379], [6.084, 1.898, 16.045], [7.94, 3.516, 18.277], [1.436, 6.829, 22.084], [0.226, 6.76, 18.26], [10.46, 3.326, 23.479], [6.094, 3.759, 13.57], [7.801, 8.577, 22.38], [1.116, 8.575, 23.902], [2.858, 8.582, 20.259], [0.319, 5.314, 13.813], [9.695, 7.177, 11.743], [5.776, 4.581, 15.689], [2.482, 5.285, 14.422], [9.828, 6.557, 16.042], [2.666, 3.178, 18.244], [5.481, 5.483, 12.319], [5.415, 9.076, 16.191], [0.074, 4.953, 19.87], [5.639, 8.431, 14.047], [2.737, 6.889, 18.326], [1.08, 1.445, 16.528], [3.454, 1.611, 15.879], [7.972, 8.251, 16.032], [6.923, 1.771, 13.781], [4.737, 6.254, 14.452], [8.854, 1.683, 16.58], [10.251, 7.958, 14.256], [3.683, 3.718, 15.327], [9.662, 9.935, 15.9]]}, "structure_after_r2SCAN": {"cell_angstrom": [10.5, 10.5, 29.0], "elements": "Si O Si O O O O O O Si O O Si O O O Si O O O Si O O O Si O O O O O Si O Si Si Si Si Si Si O O O O O Si Si O O O Si O O Si O Si Si O O Si O Si O O O O Si O O O O O Si O O Hf O O O O O O O O Hf Hf O Hf O O Hf O O O O O O O O O Hf Hf Hf Hf Hf Hf Hf O Hf O O O O O Hf Hf Hf Hf O O O Hf O O O Hf O O O Hf O O O O O Hf Hf O O O O Hf O Hf O O O O Pr Gd Pr O Gd O O Pr O O Pr O Pr O O O O Pr", "tags": "00101001100001000111111100000101000011100011011011010110011001000110111021122122111211212121211222121211122111121121221122221122221212211212122111111111111111111111", "positions_angstrom": [[4.132, 8.754, 5.796], [2.688, 8.373, 5.094], [10.568, 2.582, 16.19], [7.721, 10.191, 6.157], [8.537, 9.459, 11.405], [3.812, 10.216, 6.404], [1.936, 1.716, 5.914], [10.2, 1.227, 11.266], [2.776, 0.97, 13.731], [5.612, 3.394, 6.508], [0.353, 2.418, 8.004], [10.269, 0.332, 6.51], [8.254, 7.881, 8.331], [9.269, 3.198, 10.088], [8.756, 3.938, 7.766], [3.432, 5.638, 8.214], [9.342, 2.672, 8.598], [6.205, 4.055, 10.601], [4.681, 7.179, 11.566], [0.603, 9.46, 11.984], [3.704, 0.456, 12.555], [5.176, 1.61, 9.78], [9.454, 3.44, 12.653], [2.962, 8.081, 9.837], [0.407, 1.832, 6.466], [3.043, 1.366, 8.184], [9.001, 9.326, 8.314], [4.945, 4.82, 6.084], [0.233, 7.231, 5.415], [2.056, 7.333, 12.304], [9.237, 6.753, 5.854], [3.062, 0.964, 11.068], [8.638, 3.799, 6.139], [2.546, 6.866, 8.839], [3.883, 5.871, 6.659], [1.753, 7.31, 5.941], [3.317, 7.971, 11.454], [0.516, 7.89, 12.534], [5.291, 0.62, 13.025], [9.83, 2.774, 5.638], [2.514, 5.866, 5.764], [5.71, 3.415, 8.112], [1.191, 3.462, 11.102], [2.437, 4.448, 10.773], [7.04, 8.724, 5.938], [8.704, 5.036, 14.803], [1.716, 5.432, 16.136], [8.46, 1.379, 8.12], [5.352, 3.226, 9.623], [3.522, 3.359, 9.831], [4.424, 7.41, 6.684], [8.415, 7.818, 11.332], [5.634, 8.903, 5.134], [9.91, 4.439, 13.909], [10.21, 2.84, 11.348], [9.16, 6.843, 7.477], [8.917, 5.226, 5.426], [3.545, 1.626, 9.709], [7.941, 7.403, 9.82], [3.354, 1.25, 6.615], [6.888, 8.104, 7.46], [1.875, 5.742, 9.926], [7.098, 3.296, 5.842], [4.581, 2.198, 6.104], [8.854, 0.055, 7.27], [3.409, 4.732, 12.005], [9.21, 0.334, 13.5], [1.863, 7.658, 7.561], [7.34, 7.269, 12.407], [3.646, 9.321, 12.324], [9.759, 10.373, 12.055], [8.114, 7.74, 5.191], [9.515, 1.68, 23.478], [9.692, 3.414, 19.454], [8.447, 5.189, 19.994], [6.706, 1.678, 23.529], [9.516, 5.183, 23.476], [1.531, 8.63, 16.202], [1.776, 3.429, 21.717], [4.272, 8.679, 23.48], [5.957, 6.692, 17.669], [3.155, 5.08, 19.787], [7.248, 8.524, 17.416], [10.81, 10.427, 23.105], [10.798, 3.422, 14.842], [4.427, 3.473, 19.364], [4.266, 1.685, 23.474], [5.633, 5.28, 19.87], [8.144, 1.68, 22.006], [0.356, 1.74, 19.745], [4.307, 6.928, 21.52], [3.166, 1.684, 19.917], [9.522, 8.681, 23.479], [0.356, 3.316, 17.64], [3.125, 10.546, 17.892], [4.263, 5.183, 23.48], [6.705, 5.178, 23.53], [4.301, 3.436, 21.52], [7.196, 1.848, 17.781], [5.56, 6.929, 23.105], [7.076, 5.232, 18.53], [2.895, 5.181, 22.004], [1.893, 5.23, 18.102], [9.765, 6.963, 19.463], [4.59, 7.047, 19.318], [7.026, 3.43, 21.716], [10.813, 6.93, 23.101], [7.88, 10.456, 17.994], [5.563, 1.541, 18.956], [8.339, 1.717, 19.806], [8.385, 8.612, 19.816], [9.552, 3.428, 21.522], [1.744, 1.583, 18.371], [1.804, 8.67, 18.12], [8.143, 5.18, 22.005], [4.442, 10.402, 19.436], [9.555, 10.428, 21.521], [1.457, 5.18, 23.527], [0.367, 8.704, 19.647], [9.513, 10.361, 19.4], [1.456, 1.678, 23.533], [6.712, 8.681, 23.531], [7.03, 10.429, 21.713], [5.556, 3.43, 23.103], [5.622, 8.864, 18.976], [5.745, 3.803, 17.793], [7.031, 6.931, 21.719], [5.563, 10.428, 23.104], [1.78, 10.43, 21.717], [4.306, 10.426, 21.522], [8.473, 6.66, 17.859], [9.556, 6.931, 21.519], [0.445, 10.457, 17.947], [2.899, 8.681, 22.005], [2.892, 1.68, 22.006], [6.259, 1.871, 15.977], [8.244, 3.587, 17.982], [1.782, 6.931, 21.711], [0.646, 6.922, 17.993], [10.806, 3.428, 23.106], [6.495, 3.771, 13.577], [8.148, 8.68, 22.006], [1.463, 8.678, 23.528], [3.202, 8.714, 19.868], [0.503, 5.548, 13.508], [9.914, 7.206, 11.534], [5.959, 4.723, 15.552], [2.715, 5.42, 14.2], [10.172, 6.743, 15.858], [2.998, 3.26, 17.903], [5.805, 5.379, 12.234], [6.217, 8.981, 15.813], [0.4, 5.064, 19.524], [5.679, 8.513, 13.68], [3.137, 6.935, 18.013], [1.408, 1.596, 16.215], [3.771, 1.702, 15.672], [8.93, 8.689, 16.346], [7.328, 1.749, 13.946], [4.928, 6.352, 14.234], [9.164, 1.772, 16.097], [10.491, 8.111, 14.012], [3.934, 3.8, 15.028], [10.459, 10.103, 15.471]]}, "notes_on_the_results": {"known_limit": "Where our DFT code holds a lanthanide's 4f shell in the core, it uses pslibrary's PAW files with an added f projector. That projector was set by agreement with VASP, so a repeat in VASP isn't wholly independent. "}, "run_times": ["melt and quench of 2 cells with the learned potential PET-MAD, 64 runs (164 atoms): 1,934 to 5,823 s each on 4 vCPUs (AMD EPYC, Intel Xeon).", "r²SCAN relaxation in VASP, 128 runs (164 atoms): 898 to 4,539 s each on 16 vCPUs (AMD EPYC, Intel Xeon).", "HSE06 single point in VASP, 4 runs (164 atoms): 1,324 to 2,390 s each on 16 vCPUs (AMD EPYC, Intel Xeon)."]}